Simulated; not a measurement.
{"formula": "Sc6Zn5Sn", "space_group": "Cmmm", "property": "electric field gradients and quadrupole couplings", "method": {"name": "r²SCAN", "program": "dft", "known_error": "In our tests on 74 crystals, 83 quadrupole couplings of various elements lay typically 10% from the measured ones, and within 25% four times in five, though small ones can be far off."}, "notes": ["The gradients are for atoms at rest. Vzz is the tensor's principal value of largest size. A coupling is the size of eQVzz/h, for the isotope's tabulated quadrupole moment Q (Stone, IAEA, INDC(NDS)-0833, 2021). A site's number counts its element's sites in the structure's order.", "Spin–orbit coupling is left out, which can move the gradients at and beside Sn. In our tests it moved some heavy elements' by next to nothing, and Bi's in Bi₂Se₃ by over half."], "caution": "Some of these results are doubtful; see the notes after them.", "values": {"sites": {"Sc1": {"Vzz_1e21_V_per_m2": 0.46, "asymmetry": 0.62, "Vzz_axis": "along a", "isotope": "45Sc", "quadrupole_coupling_size_MHz": 2.47, "highest_NQR_line_MHz": 0.507}, "Sc2": {"Vzz_1e21_V_per_m2": 0.45, "asymmetry": 0.36, "Vzz_axis": "at 88° to its shortest bond (to Zn)", "isotope": "45Sc", "quadrupole_coupling_size_MHz": 2.41, "highest_NQR_line_MHz": 0.51}, "Zn1": {"Vzz_1e21_V_per_m2": 3.9, "asymmetry": 0.25, "isotope": "67Zn", "quadrupole_coupling_size_MHz": 11.5, "highest_NQR_line_MHz": 3.41}, "Zn2": {"Vzz_1e21_V_per_m2": 0.65, "asymmetry": 0.74, "isotope": "67Zn", "quadrupole_coupling_size_MHz": 1.92, "highest_NQR_line_MHz": 0.531}, "Zn3": {"Vzz_1e21_V_per_m2": -1.97, "asymmetry": 0.62, "isotope": "67Zn", "quadrupole_coupling_size_MHz": 5.8, "highest_NQR_line_MHz": 1.63}, "Sn": {"Vzz_1e21_V_per_m2": -1.77, "asymmetry": 0.09}}}, "structure": {"cell": {"a": 4.759, "b": 14.321, "c": 6.74}, "sites": [["Sc", "4k", 0, 0, 0.2396], ["Sc", "8n", 0, 0.3288, 0.2421], ["Zn", "2b", 0.5, 0, 0], ["Zn", "4i", 0, 0.1644, 0], ["Zn", "4j", 0, 0.1733, 0.5], ["Sn", "2c", 0.5, 0, 0.5]], "relaxed_in": "r²SCAN", "starting_structure": "a calculated one from the Alexandria database"}, "ground_state": {"method": "r²SCAN", "program": "dft", "energy_above_hull_meV_per_atom": 33, "magnetic_order": "none"}, "notes_on_the_results": {"notes": ["At Zn1, Zn2, Zn3 and Sn, a coarser mesh of k-points may change the gradient by up to a quarter, or by 0.04 × 10²¹ V/m² where it is small."]}, "run_times": {"this_property": ["r²SCAN single point with electric field gradients (12 atoms, 900 k-points): 19 s on 16 vCPUs (AMD EPYC).", "r²SCAN single point with electric field gradients (12 atoms, 384 k-points): 36 s on 4 vCPUs (AMD EPYC).", "Together these used 7.5 vCPU-minutes."]}}